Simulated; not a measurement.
{"formula": "HfAs2", "space_group": "P4/nmm", "property": "optical response and colour of a metal", "method": {"name": "r²SCAN", "program": "dft", "known_error": "In our tests on 21 metals, its reflectance near 633 nm missed the measured one by 4 percentage points in the median, but by 19 to 28 in copper, TiN and AuAl₂, and in an earlier test by 38 in VN."}, "notes": ["The spectrum is that of independent particles, without local fields or spin–orbit coupling. The free electrons' damping isn't calculated, but taken as 0.1 eV. The transitions between bands are smeared by 0.1 eV, and their lifetimes, which would smooth peaks and dips, are left out.", "A reflectance is a flat surface's at normal incidence, and the colour is that of its mirror reflection in daylight. They and ε are means over polarisations. The film is free-standing and has that mean ε, and the sunlight is AM1.5G. The sphere is far smaller than the wavelength, and a value for a range is a mean over photon energy.", "The lowest plasmon is taken as the first energy at which ε₁ rises through zero with an ε₂ under 2, or under 5 if that zero is sharp. The strongest peak of energy loss can lie far higher. Over 8 eV ε₁ often grazes zero, so the plasmon can be many eV wide, and another zero could have counted. Its energy hasn't been tested against measurement."], "caution": "The crystal's structure or ground state is in some doubt; see the notes after the results.", "values": {"unscreened_plasma_energy_of_free_electrons_eV": 5.37, "least_unscreened_plasma_energy_over_polarisations_eV": 2.66, "polarisation_of_plasmon_and_onset": "across c", "lowest_plasmon_eV": 19.73, "interband_onset_eV": null, "reflectance_percent": {"450 nm": 52, "550 nm": 54, "633 nm": 52, "650 nm": 52}, "permittivity_at_633_nm": {"ε1": 7.8, "ε2": 21}, "interband_ε2": {"0.5 eV": 30, "0.75 eV": 22, "1 eV": 15, "1.25 eV": 8.9, "1.5 eV": 14, "2 eV": 20, "3 eV": 17, "5 eV": 14}, "colour_CIELAB": {"L*": 78, "a*": -3, "b*": 1, "C*": 3}, "sunlight_absorbed_by_an_opaque_piece_percent": 45, "daylight_through_a_10_nm_film_percent": 20, "width_of_hyperbolic_range_eV": 0.21, "absorption_of_a_small_sphere_in_water_um2_per_um3": {"400 to 700 nm": 11, "700 to 1350 nm": 5.4}, "mean_interband_ε2_from_800_to_2500_nm": 17}, "structure": {"origin_choice": 2, "cell": {"a": 3.743, "c": 8.082}, "sites": [["Hf", "2c", 0.25, 0.25, 0.2696], ["As", "2a", 0.75, 0.25, 0], ["As", "2c", 0.25, 0.25, 0.6178]], "relaxed_in": "r²SCAN", "starting_structure": "a calculated one from the Alexandria database"}, "ground_state": {"method": "r²SCAN", "program": "dft", "energy_above_hull_meV_per_atom": 21, "magnetic_order": "none"}, "notes_on_the_results": {"notes": ["The free electrons' plasma energy is 5.37 eV (6.3 across c and 2.7 along c). The plasmon is given for light polarised across c, where the crystal conducts best. That polarisation's ε₁ first rises through zero at 1.35 eV, but with an ε₂ of 12 that is too damped to count as a plasmon. The lowest zero that is sharp, or has little loss, is the plasmon at 19.73 eV.", "Up to 8 eV, the mean ε₂ of the transitions between bands has local peaks of 23 at 2.2 eV and 19 at 4.4 eV. For light polarised across c, the ε₂ of the transitions between bands is already over 1 at 0.3 eV, the lowest energy that is looked at, so no onset is given. A clear window, in which it stays under 1 just above the plasmon, is looked for only where the plasmon lies under 5 eV.", "At 633 nm, by axis, ε is 2.5 + 25i across c and 18 + 13i along c. Depending on the polarisation, it reflects 56% across c and 44% along c, a contrast of 11 points by the unrounded values.", "Between 0.5 and 5 eV, a small sphere of it in water absorbs with its most prominent peak at 1.30 eV, where its cross-section for each volume is 9.2 μm² per μm³ and ε is −4.1 + 11i for the polarisation that absorbs most. By 5 eV that cross-section has risen further, to 37. The sphere's plasmon needs ε₁ near −3.5 and a small ε₂.", "From 1.00 eV to 1.21 eV the crystal is hyperbolic: ε₁ is negative for one polarisation and positive for another, and in both larger in size than ε₂. The loss matters least at 1.08 eV, where ε is −23 + 18i across c and 11 + 8.9i along c. Its lower end is set by the positive ε₁, and just beyond it ε is 9.6 + 9.7i along c. Its upper end is set by the negative ε₁, and just beyond it ε is −11 + 12i across c.", "The remaining notes are on the crystal's structure and ground state.", "The crystal lies 21 meV per atom above another structure of this formula, one from the Materials Project in space group Pnma."]}, "run_times": {"this_property": ["r²SCAN single point with independent-particle optics (6 atoms, 512 k-points, 102 bands, k·p interpolation between the k-points): 67 s on 4 vCPUs (AMD EPYC)."]}}